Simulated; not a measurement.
{"formula": "GaMo4Se8", "space_group": "F-43m", "property": "vacancy", "of": {"defect": "Mo vacancy", "charge": 0}, "method": {"name": "r²SCAN supercell, relaxed in a fixed cell", "program": "dft", "known_error": "In 25 pure metals the vacancy's energy was 0.3 eV from the measured one on average and up to 1.1 eV off, and five vacancies other than O's in compounds with a gap were 0.2 to 1.1 eV too low; no alloy or metallic compound was checked, and of magnetic compounds only two oxides, whose O vacancies were 0.3 and 0.9 eV too high."}, "notes": ["It is in a ferromagnetic supercell of 65 atoms that repeats every 10.3 Å.", "In the compound the chemical potential of Mo is at most its element's, and wherever it is lower, the vacancy costs less by as much.", "Only the neutral defect was calculated, though in a crystal with a gap a charged one may cost less.", "The remaining notes are on the crystal's structure and ground state.", "r²SCAN can choose the wrong magnetic order, or give one to a crystal that really has none."], "caution": "The crystal's structure or ground state is in some doubt; see the notes after the results.", "values": {"formation_energy_with_its_atom_put_in_its_element_eV": 2.09, "the_same_with_no_atom_moved_eV": 2.64, "element_as": "bcc Mo (space group Im-3m)", "change_of_net_moment_muB": 0.0}, "structure": {"cell": {"a": 10.252}, "sites": [["Ga", "4a", 0, 0, 0], ["Mo", "16e", 0.4007, 0.4007, 0.4007], ["Se", "16e", 0.1361, 0.1361, 0.1361], ["Se", "16e", 0.6352, 0.6352, 0.6352]], "relaxed_in": "r²SCAN", "starting_structure": "a measured one from the Crystallography Open Database"}, "ground_state": {"method": "r²SCAN", "program": "dft", "energy_above_hull_meV_per_atom": 15, "magnetic_order": "ferromagnetic", "kind_of_order_is_decided_in_this_method": false}, "notes_on_the_results": {"notes": ["A magnetic order or a slight distortion makes its Mo atoms unlike, and this is the cheapest that was calculated.", "Relaxing moves the nearest atoms: 6 Se by between 0.21 Å inwards and 0.10 Å outwards; 2 Mo by 0.03 Å outwards.", "The crystal's gap in r²SCAN is 0.29 eV, and the vacancy leaves 2.0 empty states in it, about 0.2 eV above the valence band.", "The vacancy is set against the supercell relaxed without it, which lies 0.08 eV under the undistorted crystal. A learned potential (PET-OMat) gave DFT its first guesses, and found no other low minimum by pushing the atoms around this vacancy. 20 further starting structures for DFT had a new bond or two between the vacancy's anions, or one anion moved into the empty site. Those gave no clearly lower form. Also relaxed: another Mo from its first guess, 0.07 eV higher (its largest move is Se's 0.25 Å); Mo from a starting structure with bonded anions, 0.10 eV higher (its largest move is Se's 0.23 Å); another Mo from a starting structure with bonded anions, 0.11 eV higher (its largest move is Se's 0.25 Å); another Mo from a starting structure with an anion in the empty site, 0.13 eV higher.", "The remaining notes are on the crystal's structure and ground state.", "The magnetic order is undecided, since the lowest states are too close to rank with confidence.", "A distortion to a lower symmetry strains the crystal by up to 0.9% and shifts atoms by up to 0.05 Å, which is averaged out in the structure that is given.", "In r²SCAN, a gap as narrow as this crystal's is often half the real one, or less."]}, "run_times": {"this_property": ["The learned potential PET-OMat, relaxations of a supercell with a vacancy (64 atoms, 2 defect positions): 50 s on 16 vCPUs (AMD EPYC).", "r²SCAN relaxation in a fixed cell, 25 runs (12 k-points, spin-polarised): from 1.8 min (64 atoms, 2 steps) to 23 min (64 atoms, 42 steps) on 16 vCPUs, summing to 3.7 h.", "r²SCAN single point, 39 runs (spin-polarised): from 35 s (13 atoms, 180 k-points) to 7.2 min (64 atoms, 36 k-points) on 16 vCPUs (AMD EPYC), summing to 89 min.", "r²SCAN single point (13 atoms, 60 k-points, spin-polarised): 37 s on 4 vCPUs (AMD EPYC).", "Together these used 84 vCPU-hours.", "Its runs, timed or not, include those on the perfect crystal, but not any shared ones behind its element's energy."]}}